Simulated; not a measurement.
{"formula": "Hf2Pd3Au4", "space_group": "C2/m", "property": "plasma frequency and Fermi velocity", "method": {"name": "r²SCAN", "program": "The DFT code and BoltzTraP2 26.3.1", "known_error": "In our tests on 28 metals, its plasma frequencies missed the measured ones by 13% in the median and were mostly too high, most of all in the magnets Fe and FeSn, at 1.7 and 2.6 times the measured."}, "notes": ["BoltzTraP2 interpolated the bands from 2886 irreducible k-points. The sums over the Fermi surface are at 300 K, without spin–orbit coupling. The plasma frequency is Drude's, unscreened. All electrons are taken to have one mean free path λ, which isn't calculated. Correlations that make electrons heavier are left out."], "structure": {"cell": {"a": 9.342, "b": 3.992, "c": 8.745, "beta": 110.97}, "sites": [["Hf", "4i", 0.3295, 0, 0.7685], ["Pd", "2a", 0, 0, 0], ["Pd", "4i", 0.3283, 0, 0.4391], ["Au", "4i", 0.0034, 0, 0.3341], ["Au", "4i", 0.3346, 0, 0.1096]], "relaxed_in": "r²SCAN", "starting_structure": "a calculated one from the Alexandria database"}, "values": {"plasma_frequency_eV": 3.53, "rms_fermi_velocity_1e5_m_per_s": 5.32, "resistivity_times_mean_free_path_1e-16_ohm_m2": 22.2, "lowest_plasma_frequency_eV": 3.12, "highest_plasma_frequency_eV": 4.01, "resistivity_times_mean_free_path_along_best_axis_1e-16_ohm_m2": 17.9, "resistivity_times_mean_free_path_along_worst_axis_1e-16_ohm_m2": 28.7}, "ground_state": {"method": "r²SCAN", "program": "dft", "energy_above_hull_meV_per_atom": 5, "magnetic_order": "none"}, "notes_on_the_results": {"notes": ["The plasma frequency is 4.01 eV along b, 3.41 at 16° from a and 3.12 at 16° from the normal to the ab plane, with a root mean square of 3.53. On their own k-mesh, these sums have 0.28 states per eV and atom at the Fermi level.", "The resistivity times λ is 17.9 × 10⁻¹⁶ Ω m² along b, 22.5 at 5° from a and 28.7 at 5° from the normal to the ab plane, with a harmonic mean of 22.2."]}, "run_times": {"this_property": ["r²SCAN single point with band energies, 9 runs (9 atoms, 288 k-points): from 11 s (bands at 148 k-points) to 29 s (bands at 1,009 k-points) on 16 vCPUs (AMD EPYC), summing to 3.5 min.", "BoltzTraP2, band interpolation and Boltzmann transport, 4 runs (9 atoms, 5 bands): from 5 s (148 irreducible k-points) to 44 s (2,886 irreducible k-points) on 4 vCPUs (AMD EPYC), summing to 64 s.", "Together these used 60 vCPU-minutes."]}}